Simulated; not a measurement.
{"formula": "AgMgSn2Te4", "space_group": "P2/m", "property": "relaxed structure and formation energy", "method": {"name": "r²SCAN+rVV10", "program": "dft"}, "notes": ["A learned potential took the relaxation's first steps, and DFT finished it. No distortion of lower symmetry was looked for, except any that an order of spins or orbitals brings, so the crystal may be unstable against one.", "The values with spin–orbit coupling rest on a further run, with no atom moved. All the others leave it out.", "The hull is built from a list of measured and predicted phases of these elements, in the same method. Most of those were relaxed by a learned potential and then loosely by DFT, which in a few left the potential's cell as it was.", "In our tests the cohesive energies of 22 transition metals missed by 0.4 eV per atom on average, and a compound carries its elements' errors in proportion.", "The states at the Fermi level are averaged over about 0.1 eV.", "A label such as Sn1 counts that element's sites, in the structure's order.", "The formation energy is relative to fcc Ag, hcp Mg, grey Sn and trigonal Te.", "Our list of phases has no other structure of this formula, so none was compared."], "values": {"formation_energy_eV_per_atom": -0.402, "energy_above_hull_meV_per_atom": 31, "cohesive_energy_eV_per_atom": 3.14, "band_gap_eV": 0.0, "states_at_fermi_level_per_eV_per_atom": 0.2, "unenhanced_sommerfeld_coefficient_mJ_per_K2_per_mol_of_atoms": 0.46, "density_g_per_cm3": 6.5, "volume_Å3_per_atom": 28.09, "magnetic_order": "none", "formation_energy_with_spin_orbit_eV_per_atom": -0.392, "band_gap_with_spin_orbit_eV": 0.0, "states_at_fermi_level_with_spin_orbit_per_eV_per_atom": 0.2, "dimensions_of_bonding": 3, "is_polar": false, "nearest_neighbours_Å": {"Mg–Te": 2.96, "Ag–Te": 2.98, "Sn–Te": 3.09}, "neighbours": {"Ag": "6 Te (4 at 2.98 and 2 at 3.01 Å) [AgTe₆ octahedron, angles 87 to 93°]", "Mg": "6 Te (4 at 2.96 and 2 at 2.97 Å) [MgTe₆ octahedron]", "Sn1": "6 Te (4 at 3.11 and 2 at 3.13 Å) [SnTe₆ octahedron, angles 87 to 93°]", "Sn2": "6 Te at 3.09 Å [SnTe₆ octahedron]", "Te1": "2 Mg at 2.96 Å, 1 Ag at 3.01 Å and 3 Sn (1 at 3.09 and 2 at 3.11 Å)", "Te2": "1 Mg at 2.97 Å, 2 Ag at 2.98 Å and 3 Sn (2 at 3.09 and 1 at 3.13 Å)"}, "lowest_mixture_of_other_formulas": [{"formula": "AgSnTe2", "space_group": "R-3m", "share_of_atoms": 0.5, "formation_energy_eV_per_atom": -0.208, "structure_is_by_analogy": true}, {"formula": "MgTe", "space_group": "P6_3mc", "share_of_atoms": 0.25, "formation_energy_eV_per_atom": -1.029, "structure_is_from": "the Materials Project"}, {"formula": "SnTe", "space_group": "Fm-3m", "share_of_atoms": 0.25, "formation_energy_eV_per_atom": -0.283, "structure_is_from": "the Materials Project"}], "energy_above_that_mixture_meV_per_atom": 31}, "structure": {"cell": {"a": 7.442, "b": 4.284, "c": 7.481, "beta": 109.55}, "sites": [["Ag", "1a", 0, 0, 0], ["Mg", "1f", 0, 0.5, 0.5], ["Sn", "1e", 0.5, 0.5, 0], ["Sn", "1g", 0.5, 0, 0.5], ["Te", "2m", 0.2342, 0, 0.7405], ["Te", "2n", 0.2345, 0.5, 0.2479]], "relaxed_in": "r²SCAN+rVV10", "before_relaxation": {"source": "a calculated one from the Alexandria database", "space_group": "P2/m", "cell": {"a": 7.504, "b": 4.348, "c": 7.555, "beta": 109.72}, "sites": [["Ag", "1a", 0, 0, 0], ["Mg", "1f", 0, 0.5, 0.5], ["Sn", "1e", 0.5, 0.5, 0], ["Sn", "1g", 0.5, 0, 0.5], ["Te", "2m", 0.233, 0, 0.7398], ["Te", "2n", 0.2334, 0.5, 0.2481]]}}, "notes_on_the_results": {"notes": ["Through its 6 Te, Ag shares edges with 2 Ag, 4 Mg and 6 Sn, and corners with 6 Sn. Through its 6 Te, Mg shares edges with 4 Ag, 2 Mg and 6 Sn, and corners with 6 Sn. Through its 6 Te, Sn1 shares edges with 4 Ag, 2 Mg and 6 Sn, and corners with 6 Mg. Through its 6 Te, Sn2 shares edges with 2 Ag, 4 Mg and 6 Sn, and corners with 6 Ag.", "No lower state came from starting with parallel spins."], "on_the_method": {"known_error": "On compounds with a large volume per atom in our tests, it missed measured formation enthalpies by 0.06 eV per atom and volumes by 1.7% on average. Its competing phases and elements may have used any of our builds. Put on one zero, their energies agreed within 0.13 meV per atom in nine of ten, but about one magnetic run in fifty ended in another state."}}, "run_times": {"relaxation_and_ground_state": ["The learned potential PET-MAD, first guess at the structure, which DFT may not use (8 atoms): 12 s on 4 vCPUs (AMD EPYC).", "r²SCAN+rVV10 single point, 2 runs (8 atoms): 11 s (128 k-points, light settings) and 17 s (48 k-points, spin-polarised) on 4 vCPUs (AMD EPYC).", "r²SCAN+rVV10 single point, 3 runs (8 atoms): from 7 s (128 k-points, spin-polarised, light settings) to 11 s (384 k-points) on 16 vCPUs (AMD EPYC), summing to 27 s.", "r²SCAN+rVV10 relaxation (8 atoms, 168 k-points, 5 steps): 14 s on 16 vCPUs (AMD EPYC).", "r²SCAN+rVV10 single point with band energies (8 atoms, 224 k-points, bands at 311 k-points): 14 s on 16 vCPUs (AMD EPYC).", "r²SCAN+rVV10 single point with density of states (8 atoms, 80 k-points, 640-point k-mesh for the density of states): 11 s on 16 vCPUs (AMD EPYC).", "r²SCAN+rVV10+SOC single point with density of states (8 atoms, 80 k-points, 640-point k-mesh for the density of states): 28 s on 16 vCPUs (AMD EPYC).", "Together these used 28 vCPU-minutes."]}}